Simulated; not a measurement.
{"formula": "Sr3Fe2O7", "space_group": "I4/mmm", "property": "magnetocrystalline anisotropy and orbital moments", "method": {"name": "r²SCAN with spin–orbit coupling, by second variation with a local stand-in for r²SCAN's exchange–correlation kernel in the spins' response", "program": "dft", "known_error": "On 20 ferromagnetic metals in our tests, given their measured structures and orders, it had the measured easy direction for 15 and the anisotropy constant within a factor of two for 10, but another order can reverse its sign."}, "notes": ["These values belong to the calculated collinear order, which may well not be the real one, and another order would have others.", "The finest k-mesh has 2,304 points, with 91 empty bands and a smearing of 0.1 eV.", "An element's sites are numbered as they come in the structure.", "The remaining notes are on the crystal's structure and ground state.", "r²SCAN+U can choose the wrong magnetic order, or give one to a crystal that really has none."], "caution": "The crystal's structure or ground state is in some doubt; see the notes after the results.", "structure": {"cell": {"a": 3.847, "c": 20.171}, "sites": [["Sr", "2a", 0, 0, 0], ["Sr", "4e", 0, 0, 0.1833], ["Fe", "4e", 0, 0, 0.4031], ["O", "2b", 0, 0, 0.5], ["O", "4e", 0, 0, 0.307], ["O", "8g", 0, 0.5, 0.0955]], "relaxed_in": "r²SCAN+U (U = 2.5 eV on Fe)", "starting_structure": "a calculated one from the Materials Project"}, "values": {"anisotropy_constant_MJ_per_m3": null}, "ground_state": {"method": "r²SCAN+U", "program": "dft", "energy_above_hull_meV_per_atom": 0, "magnetic_order": "ferromagnetic", "kind_of_order_is_decided_in_this_method": false}, "notes_on_the_results": {"notes": ["None of the figures below is given as a value, since it is an oxide or a halide that comes out as a metal, which is often false and then spoils the anisotropy.", "Spin–orbit coupling is added to the collinear state by second variation. In r²SCAN the spin moments within atomic spheres are Fe 3.23, O1 0.08, O2 0.12, O3 0.13 μB. This calculation leaves out the U, so its moments and gap differ from the ground state's. The net spin moment gives μ₀M = 0.62 T.", "The easy axis comes out as c. Spins at right angles to it, along a, cost 0.0393 meV per magnetic atom more, so K = 0.084 MJ/m³, to within about 0.010 from the k-points and their smearing.", "Orbital moments within atomic spheres, in second variation, with the spins along c and then along a, and positive where parallel to the atom's spin: Fe 0.010 and 0.009; O1 −0.001 and 0.003; O2 0.000 and 0.002; O3 0.003 and 0.001 μB.", "The remaining notes are on the crystal's structure and ground state.", "The magnetic order is undecided, since the lowest states are too close to rank with confidence.", "The Fe ions lie on a symmetry axis and, by a rough count from the net moment, may have their d level partly filled, and no run started from a Jahn–Teller distortion that alternates from ion to ion. So r²SCAN+U could have missed a gap that needs such a distortion, or an order of the orbitals or charges.", "The crystal comes out as a metal with its U, which suits insulators: a U favours moments, and an order of charges or orbitals that would open a gap can be missed."]}, "run_times": {"this_property": ["r²SCAN single point with force-theorem magnetic anisotropy, 2 runs (12 atoms, 288 k-points, spin-polarised): 13 s and 53 s (2,304-point k-mesh for the non-self-consistent bands) on 16 vCPUs (AMD EPYC).", "pymatgen, Ewald sums of magnetic dipoles: 1 s on 4 vCPUs (Intel Xeon).", "Together these used 18 vCPU-minutes."]}}